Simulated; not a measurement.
{"step": "CH3F* → CH3* + F*", "face": "Mo₃Si(110)", "about": "Part of a network of reactions for the thermal atomic layer deposition of Mo3Si on itself. The slab was cut from the crystal at rev-vdW-DF2's lattice (a = 4.891 Å), and is 6.7 Å thick, with its lowest 44% of atoms held and Si outermost. In rev-vdW-DF2 it had the lowest surface energy of 15 endings of 5 low-index faces that aren't polar, each in its smallest cell, at chemical potentials midway between those of the film's equilibria with its two neighbouring solids. In rev-vdW-DF2's tests of this slab with Cl, CO and an adatom, a finer k-mesh than the energies' moved an energy of adsorption by up to 0.008 eV (0.5%), a wider cell (where the site was the same) by 0.005 eV (0.3%), and more held layers by 0.05 eV (3.1%), where the percentages are of those energies' mean size.", "method": "Plane-wave PAW DFT in our DFT code. rev-vdW-DF2 made the structures and vibrations, from starts that learned potentials proposed, and r²SCAN+rVV10, optB88-vdW and RPBE are single points on those structures. optB88-vdW is close kin to rev-vdW-DF2, so their agreement shows little, and RPBE has no dispersion, so it binds large fragments too weakly. A star marks what is adsorbed. Each fragment is alone in its cell on a clean face, where a film that grows is crowded and rough. Energies are electronic, with no zero-point energy unless they say so. The slab is Mo48Si24, with its lowest 32 atoms held, in a cell of 1.35 nm² by 25 Å, with a dipole correction. Its k-mesh is 2×2 shifted for structures and 3×3 shifted for energies, which are extrapolated from a Gaussian smearing of 0.2 eV. Each energy had a search for lower electronic states. rev-vdW-DF2's also tested for a magnet, and the other methods have spin only where it found one. Wavenumbers are with the slab held still, so by the reduced mass the stretch of a bond to one of its atoms is too low, by up to about half where that atom is much the lighter. Reactants and products are each at their lowest found, and apart, from runs that aren't among those timed here. Free molecules and solids were relaxed in rev-vdW-DF2 too, in cells and meshes of their own, and each method has one cutoff for them and the slab. Atoms count as bonded within 1.22 times the sum of their covalent radii plus 0.1 Å, and hollows of different stacking aren't told apart.", "search": "The learned potential PET-MAD began 18 scans and 40 guesses with the bonds half made, and refined the lowest, which it also tried at 24 other places. Another learned potential climbed from 32 copies of the lowest tops. DFT tried 3 of the lowest paths, and a lower one may exist. Moves between sites and conformers are taken to be faster than the step. One calculator jumped between all these structures, which is the likely cause of any warning on its trajectory's energy.", "known_errors": ["Against 15 barriers of small molecules on Ru, Rh, Ir and NiAl, derived from measurements (three are those of functionals that match molecular beams, one of them RPBE), the mean absolute error was 0.41 eV (46% of the mean size) in rev-vdW-DF2, 0.50 (55%) in r²SCAN+rVV10, 0.35 (39%) in optB88-vdW and 0.16 (18%) in RPBE. On average rev-vdW-DF2 put the 7 from the gas 0.56 eV (77%) too low, the 5 splittings on the surface 0.29 eV (31%) too low and the 3 recombinations 0.28 eV (22%) too high. In rev-vdW-DF2, 29 differences between them of over 0.2 eV (0.87 on average) were 58% off, and 86% had the right sign. So rev-vdW-DF2 missed our pass mark (0.2 eV and 25%, with differences under 50% off and 85% right in sign). RPBE met it. Trends between faces are barely tested. No measured case had a halogen, a precursor or a large ligand, or was on Mo or a silicide.", "A random 162 steps were searched again on PET-MAD alone, about three times as hard and from another seed. In rev-vdW-DF2 its top was over 0.1 eV lower (about 14% of a typical barrier) in 24, and that much higher in 11. Only 10 of the lower ones were converged saddles that lead to the products, and those were at most 0.5 eV lower.", "As a test of the program alone, VASP made r²SCAN+rVV10 single points on the same structures for 1099 steps of smaller fragments without spin. Its barriers differed from our DFT code's by a mean 0.004 eV (0.6% of their mean size), and by at most 0.03."], "outcome": "The top is a saddle that was converged on DFT's forces, with a negative curvature along its mode. DFT relaxations from its two sides gave the structures before and after it. Those could stop at 0.05 eV/Å, so either may be a shelf and no true minimum.", "top_above_the_reactants_eV": {"rev-vdW-DF2": 0.86, "r²SCAN+rVV10": 0.92, "optB88-vdW": 0.83, "RPBE": 0.87, "range": "0.09 eV, 10% of their mean size (0.09 eV without RPBE)"}, "top_above_the_free_molecule_eV": {"rev-vdW-DF2": 0.56, "r²SCAN+rVV10": 0.53, "optB88-vdW": 0.48, "RPBE": 1.0, "range": "0.52 eV, 81% of their mean size (0.08 eV without RPBE)", "signs": "agree"}, "reaction_energy_eV": {"rev-vdW-DF2": -1.84, "r²SCAN+rVV10": -1.87, "optB88-vdW": -1.86, "RPBE": -1.88, "range": "0.04 eV, 2% of their mean size (0.03 eV without RPBE)", "signs": "agree"}, "rates": {"about": "By transition-state theory, at kT/h over the highest in free energy of the top and the two sides, with no tunnelling, diffusion or count of equivalent paths. Where two fragments meet, a constant is per site, and is to be multiplied by both coverages. The adsorbate's atoms vibrate harmonically on a rigid slab, with imaginary modes and those under 50 cm⁻¹ raised to that, which understates the entropy of what is loosely bound.", "°C": [200, 300, 400], "forward": {"rev-vdW-DF2_zero_point_change_to_the_top_eV": -0.12, "rev-vdW-DF2_prefactor_over_the_top_at_300_°C_per_s": "7.8e+12", "log10_rate_constant_per_s": {"rev-vdW-DF2": [4.8, 6.3, 7.4], "r²SCAN+rVV10": [4.2, 5.8, 6.9], "optB88-vdW": [5.2, 6.6, 7.6], "RPBE": [4.8, 6.3, 7.3], "range": [1.0, 0.8, 0.7], "range_without_RPBE": [1.0, 0.8, 0.7]}}, "backward": {"rev-vdW-DF2_zero_point_change_to_the_top_eV": -0.04, "rev-vdW-DF2_prefactor_over_the_top_at_300_°C_per_s": "1.6e+13", "log10_rate_constant_per_s": {"rev-vdW-DF2": [-15.2, -10.2, -6.6], "r²SCAN+rVV10": [-16.1, -10.9, -7.3], "optB88-vdW": [-15.1, -10.1, -6.6], "RPBE": [-15.7, -10.6, -7.0], "range": [1.0, 0.8, 0.7], "range_without_RPBE": [1.0, 0.8, 0.7]}}, "from_the_gas": {"about": "Of an ideal gas that is trapped at every collision, and then either leaves or takes this step, on 15 sites a nm².", "collisions_per_site_and_s_at_10_Pa": [14000.0, 13000.0, 12000.0], "log10_chance_per_collision": {"rev-vdW-DF2": [-7.4, -6.2, -5.4], "r²SCAN+rVV10": [-7.0, -6.0, -5.2], "optB88-vdW": [-6.5, -5.5, -4.8], "RPBE": [-12.0, -10.1, -8.7], "range": [5.5, 4.6, 3.9], "range_without_RPBE": [0.9, 0.7, 0.6]}}}, "in_rev-vdW-DF2": {"apart": {"CH3F*": "F to 1 Mo", "CH3*": "C to 1 Si", "F*": "F to 1 Si"}, "along_the_path": {"before": {"eV_against_the_top_on_the_structures_mesh": -0.78, "parting_C1–F5_Å": 1.41, "bonded": "no bond to the slab"}, "top": {"eV_against_the_top_on_the_structures_mesh": 0.0, "parting_C1–F5_Å": 1.96, "bonded": "F to 1 Si"}, "after": {"eV_against_the_top_on_the_structures_mesh": -2.77, "parting_C1–F5_Å": 3.56, "bonded": "C to 1 Si; F to 1 Si"}}, "at_the_top": {"bonds_to_the_slab_Å": {"F5–Si(s)": [1.75]}, "own_bonds_Å": {"C1–H2": 1.09, "C1–H3": 1.09, "C1–H4": 1.09}, "bader_charge_e": -0.53, "bader_charges_e": {"C1": 0.06, "H2": 0.07, "H3": 0.07, "H4": 0.07, "F5": -0.79}, "work_function_eV": {"clean": 4.7, "with_it": 4.44}, "moment_of_the_cell_μB": 0.51, "largest_move_of_a_slab_atom_Å": 0.1, "wavenumbers_cm-1": "313i 12 62 98 117 127 372 614 673 982 1356 1362 3016 3200 3204", "structure_Å": "C1 0.00 0.00 2.66; H2 0.08 0.32 3.70; H3 0.88 -0.39 2.16; H4 -0.98 -0.24 2.26; F5 0.05 1.76 1.81; Si(s) 0.30 1.99 0.09"}}, "notes": ["In RPBE the reactant lies above the free molecule at this structure, so that method's rates here mean little.", "The top's structure and vibrations were found without spin. Its single point has spin, which lowers it by 0.05 eV in rev-vdW-DF2.", "No barrier was sought between the gas and its adsorbed state."], "doubts": ["Some of these results are doubtful; see the notes after them."], "notes_on_the_results": {"doubts": ["The top has a force of 0.57 eV/Å in the run that gave its energy."]}, "run_times": ["a search for a fragment's poses with the learned potential PET-MAD (77 atoms): 277 s on 16 vCPUs (AMD EPYC).", "a search for a step's saddles with the learned potential PET-MAD (77 atoms): 1,401 s on 16 vCPUs (AMD EPYC).", "rev-vdW-DF2 search for a saddle and its ends in our DFT code, with the learned potential PET-MAD choosing the steps, 3 runs (77 atoms): 682 to 6,480 s each on 16 vCPUs (AMD EPYC).", "rev-vdW-DF2 relaxation of a slab in our DFT code (72 atoms): 31 s on 16 vCPUs (AMD EPYC).", "rev-vdW-DF2 single point on a slab in our DFT code, with a search for lower electronic states, 3 runs (72 to 77 atoms): 15 to 571 s each on 16 vCPUs (AMD EPYC).", "r²SCAN+rVV10 single point on a slab in our DFT code, with a search for lower electronic states, 2 runs (72 to 77 atoms): 108 to 637 s each on 16 vCPUs (AMD EPYC).", "optB88-vdW single point on a slab in our DFT code, with a search for lower electronic states, 2 runs (72 to 77 atoms): 43 to 337 s each on 16 vCPUs (AMD EPYC).", "RPBE single point on a slab in our DFT code, with a search for lower electronic states, 2 runs (72 to 77 atoms): 35 to 283 s each on 16 vCPUs (AMD EPYC).", "searches for saddles and their ends with a learned potential, and not DFT (77 atoms): 66 s on one shared H100.", "rev-vdW-DF2 force constants of an adsorbate by finite differences in our DFT code (77 atoms): 791 s on 16 vCPUs (AMD EPYC)."]}